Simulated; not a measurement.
{"formula": "Sr2Pt2Al", "space_group": "C2/c", "property": "relaxed structure and formation energy", "method": {"name": "r²SCAN", "program": "our DFT code", "known_error": "On alloys and other crystals with few anions or none in our tests, it missed measured formation enthalpies by 0.05 eV per atom and volumes by 1.5% on average. Its competing phases and elements may have used any of our builds. Put on one zero, their energies agreed within 0.13 meV per atom in nine of ten, but about one magnetic run in fifty ended in another state."}, "notes": ["A learned potential took the relaxation's first steps, and DFT finished it. No distortion of lower symmetry was looked for, except any that an order of spins or orbitals brings, so the crystal may be unstable against one.", "The values with spin–orbit coupling rest on a further run, with no atom moved. All the others leave it out. In our tests on six compounds, our DFT code and VASP differed by 0.01 eV per atom on average in the coupling's effect on the formation energy.", "The hull is built from a list of measured and predicted phases of these elements, in the same method. Most of those were relaxed by a learned potential and then loosely by DFT, which in a few left the potential's cell as it was.", "In our tests the cohesive energies of 22 transition metals missed by 0.4 eV per atom on average, and a compound carries its elements' errors in proportion.", "The states at the Fermi level are averaged over about 0.1 eV.", "The formation energy is relative to fcc Sr (ferromagnetic in r²SCAN, unlike the real metal; the moments lower that metal by about 8 meV per Sr atom), fcc Pt and fcc Al."], "values": {"formation_energy_eV_per_atom": -0.971, "energy_above_hull_meV_per_atom": 0, "cohesive_energy_eV_per_atom": 4.68, "band_gap_eV": 0.0, "states_at_fermi_level_per_eV_per_atom": 0.27, "unenhanced_sommerfeld_coefficient_mJ_per_K2_per_mol_of_atoms": 0.63, "density_g_per_cm3": 8.28, "volume_Å3_per_atom": 23.76, "magnetic_order": "none", "formation_energy_with_spin_orbit_eV_per_atom": -0.941, "band_gap_with_spin_orbit_eV": 0.0, "states_at_fermi_level_with_spin_orbit_per_eV_per_atom": 0.22, "dimensions_of_bonding": 3, "is_polar": false, "nearest_neighbours_Å": {"Pt–Al": 2.54, "Sr–Pt": 3.17}, "neighbours": {"Sr": "6 Pt at 3.17 to 3.25 Å, 4 Al at 3.40 to 3.71 Å and 5 Sr at 3.68 to 3.83 Å", "Pt": "2 Al at 2.54 and 2.57 Å (108° apart), 2 Pt at 2.87 and 3.02 Å and 6 Sr at 3.17 to 3.25 Å", "Al": "4 Pt (2 at 2.54 and 2 at 2.57 Å) and 8 Sr at 3.40 to 3.71 Å"}, "lowest_mixture_of_other_formulas": [{"formula": "Sr3Pt3Al2", "space_group": "Pnma", "share_of_atoms": 0.8, "formation_energy_eV_per_atom": -0.96, "structure_is_by_analogy": true}, {"formula": "SrPt", "space_group": "P6_3/mmc", "share_of_atoms": 0.2, "formation_energy_eV_per_atom": -0.902, "structure_is_by_analogy": true}], "energy_above_that_mixture_meV_per_atom": -22}, "structure": {"cell": {"a": 10.1, "b": 6.063, "c": 7.911, "beta": 101.29}, "sites": [["Sr", "8f", 0.1498, 0.1281, 0.1471], ["Pt", "8f", 0.1275, 0.3685, 0.5043], ["Al", "4e", 0, 0.598, 0.25]], "relaxed_in": "r²SCAN", "before_relaxation": {"source": "a calculated one, made by putting other elements into a structure from the Materials Project or the Crystallography Open Database and relaxing it with the learned potential PET-OMat", "space_group": "C2/c", "cell": {"a": 10.176, "b": 6.115, "c": 7.968, "beta": 101.17}, "sites": [["Sr", "8f", 0.1507, 0.1242, 0.1485], ["Pt", "8f", 0.1274, 0.3684, 0.5042], ["Al", "4e", 0, 0.5927, 0.25]]}}, "notes_on_the_results": {"notes": ["Another structure of this formula, one built by analogy with a form of Sr₂Pd₂Al, in space group Fdd2, lies 15 meV per atom above the crystal.", "The relaxed crystal is itself among the listed phases, one built by analogy with a form of Sr₂Pt₂In.", "No lower state came from starting with parallel spins.", "It has no gap, as the valence and conduction bands overlap, by at least 0.47 eV.", "With spin–orbit coupling it has no gap, as the valence and conduction bands overlap by at least 0.39 eV. Without it there is none, as they overlap by at least 0.47 eV. The two overlaps come from different k-points, so a change in them needn't all be the coupling's."]}, "run_times": {"relaxation_and_ground_state": ["The learned potential PET-MAD, first guess at the structure, which DFT may not use (10 atoms): 13 s on 4 vCPUs (Intel Xeon).", "Our DFT code, r²SCAN single point, 2 runs (10 atoms): 12 s (144 k-points, light settings) and 17 s (48 k-points, spin-polarised) on 4 vCPUs (AMD EPYC).", "Our DFT code, r²SCAN single point, 3 runs (10 atoms): from 6 s (144 k-points, spin-polarised, light settings) to 10 s (405 k-points) on 16 vCPUs (AMD EPYC), summing to 23 s.", "Our DFT code, r²SCAN relaxation (10 atoms, 180 k-points, 5 steps): 10 s on 16 vCPUs (AMD EPYC).", "Our DFT code, r²SCAN single point with band energies, 2 runs (10 atoms, 192 k-points): 9 s (bands at 59 k-points) and 21 s (bands at 283 k-points) on 16 vCPUs (AMD EPYC).", "Our DFT code, r²SCAN single point with band energies (10 atoms, 192 k-points, bands at 17 k-points): 25 s on 4 vCPUs (AMD EPYC).", "Our DFT code, r²SCAN single point with density of states (10 atoms, 90 k-points, 720-point k-mesh for the density of states): 14 s on 16 vCPUs (AMD EPYC).", "Our DFT code, r²SCAN+SOC single point with density of states (10 atoms, 90 k-points, 720-point k-mesh for the density of states): 36 s on 16 vCPUs (AMD EPYC).", "Our DFT code, r²SCAN+SOC single point with band energies (10 atoms, 90 k-points, bands at 13 k-points): 14 s on 16 vCPUs (AMD EPYC).", "Together these used 38 vCPU-minutes."]}}